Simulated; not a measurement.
{"formula": "Ca6Mg5Zn", "space_group": "Cmmm", "property": "electric field gradients and quadrupole couplings", "method": {"name": "r²SCAN", "program": "dft", "known_error": "In our tests on 74 crystals, 83 quadrupole couplings of various elements lay typically 10% from the measured ones, and within 25% four times in five, though small ones can be far off."}, "caution": "Some of these results are doubtful; see the notes after them.", "values": {"sites": null}, "structure": {"cell": {"a": 5.534, "b": 16.631, "c": 7.848}, "sites": [["Ca", "4k", 0, 0, 0.2644], ["Ca", "8n", 0, 0.3405, 0.257], ["Mg", "2b", 0.5, 0, 0], ["Mg", "4i", 0, 0.1693, 0], ["Mg", "4j", 0, 0.1748, 0.5], ["Zn", "2c", 0.5, 0, 0.5]], "relaxed_in": "r²SCAN", "starting_structure": "a calculated one from the Alexandria database"}, "ground_state": {"method": "r²SCAN", "program": "dft", "energy_above_hull_meV_per_atom": 33, "magnetic_order": "none"}, "notes_on_the_results": {"notes": ["The gradients are for atoms at rest. Vzz is the tensor's principal value of largest size, in 10²¹ V/m², and η its asymmetry. C_Q is the size of eQVzz/h, for ⁶⁷Zn, which has spin 5/2 and Q = +122 mb (Stone, IAEA, INDC(NDS)-0833, 2021). A site's number counts its element's sites in the structure's order. None is given as a value, since a gradient at Zn didn't settle.", "The gradient at Zn didn't settle, since its Vzz of about +0.46 changes by 0.18 on a coarser mesh of k-points.", "Vzz at other sites: Ca1 +0.23, Ca2 +0.12 (with η = 0.90, so of unsure sign), Mg1 +0.17, Mg2 −0.07, Mg3 +0.09. Vzz at Ca and Mg3 is unsure, since it changes much with the k-points.", "At another element's site that isn't called unsure, a coarser mesh of k-points may change the gradient by up to a quarter, or by 0.04 × 10²¹ V/m² where it is small."]}, "run_times": {"this_property": ["r²SCAN single point with electric field gradients, 2 runs (12 atoms): 10 s (300 k-points) and 14 s (540 k-points) on 16 vCPUs (AMD EPYC)."]}}